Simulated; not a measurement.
{"property": "XPS core-level shifts at a defect", "host": "wurtzite GaN", "formula": "GaN", "space_group": "P6_3mc", "defect": "Sc on a site of Ga next to Si on a site of Ga", "symbol": "Sc_Ga–Si_Ga(+1)", "charge": 1, "series": ["Core-level shifts of Sc in wurtzite GaN", "Core-level shifts of Si in wurtzite GaN", "Core-level shifts of the host's atoms around a guest on a site of Ga next to Si on a site of Ga in wurtzite GaN"], "method": "Every value is calculated by DFT, and not measured, in the plane-wave PAW program VASP 6.6.1. The cell has 156 sites, on a lattice from r²SCAN in our DFT code, with one mean-value k-point, a cutoff of 410 eV, a finer grid for the density than usual and the PAW files Ga_d_GW, N, Sc_sv and Si_GW. The start is the lowest state of this charge in an earlier search of many sites, shapes and spins, in r²SCAN and HSE06. Its relaxation is in the meta-GGA r²SCAN, as a closed shell. That state's bonds, charges and core levels are used to choose at most three atoms, within 5.5 Å of the defect. On that structure, r²SCAN, the screened hybrid HSE06 and the GGA PBEsol give each one's binding energy as the difference of two total energies (ΔSCF), without and with a whole core hole. Its electron leaves the cell, the valence electrons relax, and the atoms and the other core electrons are held. The hole has no spin, and there is no spin–orbit coupling. Such an energy holds a constant of the PAW file, so only its shift is given, from a reference in the same supercell. Our own code aligns each cell with the perfect one by its far atoms' core levels, and takes out the potential of a charged defect's images, as Kumagai and Oba's point charges (Phys. Rev. B 89, 195205) in the crystal's calculated static permittivity. Bader charges are from critic2, with the smooth valence density summed in the whole density's basins, so they can differ from all-electron ones. The warm-ups start from neutral atoms' density, which in a charged cell draws a harmless warning from VASP's mixer (BRMIX).", "definitions": "A positive shift is to a higher binding energy. It's that between two peaks of one sample, with one Fermi level, in the limit of few defects. A defect that moves the Fermi level also moves all the peaks together, which isn't counted. A charged defect's own potential is counted, with no screening by free carriers or by a nearby defect of the other sign. The initial-state part is from the Kohn–Sham core level in the ground state, and the screening part is the rest, which is negative where the electrons screen the hole better than at the reference. The final state is the one that an SCF with a closed shell reached, and there are no satellites, widths or intensities. Few atoms lie beside a dilute defect, so a shift doesn't show that its peak could be seen. A small v is a vacancy.", "lab_check": "This method missed its lab check, whose mark was a mean miss of 25%. On 36 shifts of a host's atom with one or two known bonds changed, r²SCAN's mean miss was 0.63 eV, or 56% of the measured shifts' mean size (59% in HSE06 and 52% in PBEsol). Of the 34 that were measured at 0.3 eV or more, it gave 33 the right sign and 1 almost no shift, but it gave the smaller shift of Si–H in silicon the wrong sign. All are lines of O, C, Si, Ge or As, so no metal's line was checked, and none was measured at a lone defect in a bulk crystal. They are of the same bond at a surface, at an interface or in a film, where its strain, screening and charge differ. Our shift was too large in 13 of the 14 where our defect was charged (mostly O–H), and too small in 15 of the 22 where it was neutral. On 6 shifts between two forms of a guest, mostly in heavily doped or implanted samples, r²SCAN's mean miss was 2.55 eV (89%), with every sign right. Most of that miss is from two shifts in SiO₂ between forms of opposite charge, which it made about 2.5 times too large.", "known_error": "In our tests in r²SCAN, a cell about twice as large moved 35 shifts at 16 charged defects by a mean 0.02 eV (1.5% of their mean size) and at most 0.08, and 12 shifts at 6 neutral ones by a mean 0.04 eV (6%) and at most 0.15, at a deep defect in silicon. A cutoff of 600 eV with harder PAW files for the light elements moved 20 shifts by a mean 0.01 eV (0.7%). Like atoms' core levels in the perfect cells differ by up to 0.04 eV, and mostly by under 0.01, so a shift of under 0.1 eV means little. Searching 61 defects again, with three times the random moves, found a lower state at 7 of their 183 stable charges (4%).", "notes": ["In our tests on a few gas molecules, the frozen core of this PAW file for Si made Si 2p shifts about 10% larger than all-electron ΔSCF's in PySCF with bonds to F or Cl, and about 20% with bonds to O."], "lines": [{"line": "Sc 2p", "atom": "Sc1", "which": "the defect's own Sc", "neighbours_in_r²SCAN": "4 N at 2.04 to 2.12 Å", "Bader_charge_in_r²SCAN_e": 1.88, "against": "the line of Sc_Ga(0) in the same crystal", "shift_eV": {"r²SCAN": 0.56, "HSE06": 0.57, "PBEsol": 0.54}, "agreement_between_methods": "The three methods agree on the sign. They span 0.03 eV, or 5% of their mean size.", "parts_in_r²SCAN_eV": {"initial_state": 0.58, "screening": -0.02}, "alignment_and_images_included_in_r²SCAN_eV": 0.33, "reference_sites_in_r²SCAN": [{"neighbours": "4 N at 2.06 to 2.07 Å", "Bader_charge_e": 1.87}]}, {"line": "Si 2p", "atom": "Si2", "which": "the defect's own Si", "neighbours_in_r²SCAN": "4 N at 1.75 to 1.79 Å", "Bader_charge_in_r²SCAN_e": 3.04, "against": "the line of Si_Ga(+1) in the same crystal", "shift_eV": {"r²SCAN": -0.09, "HSE06": -0.08, "PBEsol": -0.09}, "agreement_between_methods": "The three methods agree that it's within 0.1 eV of zero. They span 0.01 eV.", "parts_in_r²SCAN_eV": {"initial_state": -0.09, "screening": 0.0}, "alignment_and_images_included_in_r²SCAN_eV": 0.0, "reference_sites_in_r²SCAN": [{"neighbours": "4 N at 1.78 to 1.79 Å", "Bader_charge_e": 3.04}]}, {"line": "N 1s", "atom": "N3", "which": "the N whose bonds the defect changes most, or one of several such, which is on or near a site of its own, 1.8 Å from the nearest part of the defect", "neighbours_in_r²SCAN": "1 Si at 1.75 Å, 2 Ga at 1.99 to 2.00 Å and 1 Sc at 2.12 Å", "Bader_charge_in_r²SCAN_e": -1.92, "against": "the line of N in the perfect crystal", "shift_eV": {"r²SCAN": 0.49, "HSE06": 0.51, "PBEsol": 0.44}, "agreement_between_methods": "The three methods agree on the sign. They span 0.07 eV, or 15% of their mean size.", "parts_in_r²SCAN_eV": {"initial_state": 0.3, "screening": 0.19}, "alignment_and_images_included_in_r²SCAN_eV": 0.34, "reference_sites_in_r²SCAN": [{"neighbours": "4 Ga at 1.95 Å", "Bader_charge_e": -1.61}]}], "structure_in_r²SCAN": {"shape": "One Sc lies on a 4-fold site of Ga, with 4 N at 2.04 to 2.12 Å. One Si lies on a 4-fold site of Ga, with 4 N at 1.75 to 1.79 Å. Those two atoms are 3.22 Å apart.", "largest_force_eV_per_Å": 0.03, "triplet_above_the_closed_shell_at_this_structure_and_k_point_eV": 3.17, "nearest_and_most_shifted_atoms": {"columns": "atom, x, y and z (Å from the defect's middle), Bader charge (e), and initial-state shift (eV; Ga 2p, N 1s, Sc 2p and Si 2p) from its own site in the perfect crystal, or for one of the defect's own atoms from its reference", "rows": ["Sc1 0.808 1.391 -0.024 +1.88 +0.58", "Si2 -0.808 -1.391 0.024 +3.04 -0.09", "N3 -0.881 0.249 -0.588 -1.92 +0.30", "N4 -2.250 -2.246 -0.552 -1.86 +0.71", "N5 0.672 -2.203 -0.555 -1.86 +0.80", "N6 -0.781 -1.369 1.813 -1.85 +0.76", "N7 2.506 0.430 -0.635 -1.66 -0.08", "N8 0.818 3.347 -0.640 -1.67 -0.14", "N9 0.823 1.396 2.041 -1.66 -0.01", "N10 0.808 1.391 -3.136 -1.62 +0.50", "Ga11 -2.354 -2.282 -2.563 +1.62 +0.50", "Ga12 -3.951 -1.354 0.040 +1.62 +0.51", "Ga13 -2.373 -2.289 2.603 +1.62 +0.49", "Ga14 -2.349 -4.140 0.048 +1.62 +0.45", "Ga15 0.793 -4.118 0.043 +1.62 +0.50", "Ga16 2.444 0.464 -2.574 +1.61 +0.31", "Ga17 -0.804 0.438 -2.581 +1.61 +0.53", "Ga18 0.799 -2.273 -2.566 +1.62 +0.51", "Ga19 -2.408 1.366 0.040 +1.61 +0.53", "Ga20 2.414 -1.367 0.040 +1.61 +0.53", "Ga21 -0.778 0.478 2.614 +1.61 +0.53"]}, "references": {"Sc_Ga(0)": "One Sc lies on a 4-fold site of Ga, with 4 N at 2.06 to 2.07 Å.", "Si_Ga(+1)": "One Si lies on a 4-fold site of Ga, with 4 N at 1.78 to 1.79 Å."}, "primitive_cell_Å": ["3.1839 0.0000 0.0000", "-1.5920 2.7574 0.0000", "0.0000 0.0000 5.1846"], "supercell_matrix": [[3, -1, 1], [-2, -3, 2], [1, -2, -2]], "nearest_image_Å": 12.6}, "run_times": ["r²SCAN relaxation in VASP, with core levels and a triplet's single point, 3 runs (156 atoms): 599 to 1,204 s each on 16 vCPUs (AMD EPYC).", "r²SCAN relaxation of the perfect cell in VASP, with core levels (156 atoms): 701 s on 16 vCPUs (AMD EPYC).", "r²SCAN single point in VASP, and its Bader charges in critic2, 4 runs (156 atoms): 527 to 721 s each on 16 vCPUs (AMD EPYC, Intel Xeon).", "r²SCAN single points without a core hole and with each, in VASP, from a semilocal warm-up, 4 runs (156 atoms): 641 to 3,024 s each on 16 vCPUs (AMD EPYC, Intel Xeon).", "HSE06 single point without a core hole, in VASP, from a semilocal warm-up, 4 runs (156 atoms): 2,661 to 3,052 s each on 16 vCPUs (AMD EPYC, Intel Xeon).", "HSE06 single point with a core hole, in VASP, from a semilocal warm-up, 6 runs (156 atoms): 1,726 to 3,535 s each on 16 vCPUs (AMD EPYC, Intel Xeon).", "PBEsol single points without a core hole and with each, in VASP, from a semilocal warm-up, 4 runs (156 atoms): 357 to 1,492 s each on 16 vCPUs (AMD EPYC).", "PBEsol single point without a core hole, in VASP, from a semilocal warm-up (156 atoms): 181 s on 16 vCPUs (Intel Xeon)."]}